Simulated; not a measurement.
{"formula": "C4S6", "space_group": "P2_1/c", "property": "electric field gradients and quadrupole couplings", "method": {"name": "r²SCAN+rVV10", "program": "dft", "known_error": "In our tests on 74 crystals, 83 quadrupole couplings of various elements lay typically 10% from the measured ones, and within 25% four times in five, though small ones can be far off."}, "notes": ["The gradients are for atoms at rest. Vzz is the tensor's principal value of largest size. A coupling is the size of eQVzz/h, for the isotope's tabulated quadrupole moment Q (Stone, IAEA, INDC(NDS)-0833, 2021). A site's number counts its element's sites in the structure's order.", "The remaining notes are on the crystal's structure and ground state.", "A real form can lie above another if it is made at high pressure or temperature. DFT can also misrank two forms, as r²SCAN puts rutile above anatase, and hcp Co above bcc."], "caution": "Some of these results are doubtful; see the notes after them.", "structure": {"cell": {"a": 5.746, "b": 6.675, "c": 10.449, "beta": 108.72}, "sites": [["C", "4e", 0.0745, 0.0068, 0.4607], ["C", "4e", 0.2141, 0.6883, 0.6035], ["S", "4e", 0.0282, 0.2098, 0.3531], ["S", "4e", 0.2892, 0.6811, 0.9784], ["S", "4e", 0.3657, 0.0119, 0.179]], "relaxed_in": "r²SCAN+rVV10", "starting_structure": "a measured one from the Crystallography Open Database"}, "values": {"sites": {"C1": {"Vzz_1e21_V_per_m2": 1.26, "asymmetry": 0.26}, "C2": {"Vzz_1e21_V_per_m2": -1.94, "asymmetry": 0.35}, "S1": {"Vzz_1e21_V_per_m2": 18.9, "asymmetry": 0.73, "Vzz_axis": "at 41° to its shortest bond (to C)", "isotope": "33S", "quadrupole_coupling_size_MHz": 31.7, "highest_NQR_line_MHz": 17.2}, "S2": {"Vzz_1e21_V_per_m2": 18.8, "asymmetry": 0.73, "Vzz_axis": "at 40° to its shortest bond (to C)", "isotope": "33S", "quadrupole_coupling_size_MHz": 31.6, "highest_NQR_line_MHz": 17.1}, "S3": {"Vzz_1e21_V_per_m2": 17.8, "asymmetry": 0.98, "isotope": "33S", "quadrupole_coupling_size_MHz": 29.8, "highest_NQR_line_MHz": 17.1}}}, "ground_state": {"method": "r²SCAN+rVV10", "program": "dft", "energy_above_hull_meV_per_atom": 315, "magnetic_order": "none"}, "notes_on_the_results": {"notes": ["By Löwdin's projections, S1's p orbital along the axis of Vzz holds 0.91 electrons, and the two across it 1.47 each on average; S2's p orbital along the axis of Vzz holds 0.91 electrons, and the two across it 1.47 each on average; S3's p orbital along the axis of Vzz holds 1.06 electrons, and the two across it 1.65 each on average. These counts move charge from anions to cations, so they compare only between sites with like neighbours, and to about 0.03 electron. In our tests such counts followed large changes of a gradient, but not always those of about 10%.", "Where the asymmetry is near 1, Vzz's sign and axis say little.", "The remaining notes are on the crystal's structure and ground state.", "Another structure of this formula, one from the Materials Project in space group P2_1/c too, made of separate C₄S₆ molecules whose atoms are bonded differently, lies 35 meV per atom below the crystal.", "In our tests on crystals of molecules, so narrow a gap in r²SCAN+rVV10 was typically 25 to 40% narrower than HSE06's, which may itself be too narrow."]}, "run_times": {"this_property": ["r²SCAN+rVV10 single point with electric field gradients (20 atoms, 108 k-points): 21 s on 16 vCPUs (Intel Xeon).", "r²SCAN+rVV10 single point (20 atoms, 108 k-points): 28 s on 16 vCPUs (Intel Xeon).", "Together these used 13 vCPU-minutes."]}}